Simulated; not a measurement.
{"property": "hyperfine couplings of a paramagnetic defect, as ESR and ENDOR would see them", "host": "silicon", "formula": "Si", "defect": "Re on a site of Si", "symbol": "Re_Si", "charge": 1, "spin_S": "1", "method": "Every coupling is calculated by DFT, and not measured, in the plane-wave PAW program VASP 6.6.1 (a patched build), with the tensors as in Szász, Hornos, Marsman and Gali (Phys. Rev. B 88, 075202). Each is under its method's name: the screened hybrid HSE06; DD-PBE0, an unscreened hybrid with a share of 1/ε∞ = 0.089 of exact exchange (with ε∞ from HSE06 in our DFT code); the meta-GGA r²SCAN; or the GGA PBEsol. With less exact exchange a trapped carrier tends to spread further. The cell has 216 sites, on r²SCAN's lattice from our DFT code, with the Γ point alone, a cutoff of 400 eV and the PAW files Re_pv and Si_GW. The starting structure and the spin came from an earlier search over sites, shapes and spins, in r²SCAN and HSE06 in our DFT code. HSE06 relaxed it at that spin, aiming at forces under 0.05 eV/Å. Each method was then made self-consistent at that one structure and spin, from HSE06's orbitals. To show the one k-point's error, which is probably smaller in the hybrids, PBEsol was also run on a 2×2×2 Monkhorst–Pack mesh. The contact term includes VASP's perturbative term for the core's polarisation at Re, which VASP finds with a GGA's potential in every method. It leaves out the frozen core's polarisation at Si. No quadrupole coupling is given for Re, as the field gradient there depends too much on the PAW file or on spin–orbit coupling. No zero-field splitting is given, since this method can't give one for spins on heavier atoms or on separate anions. The calculation is scalar-relativistic, with no spin–orbit coupling, and so has no g shift and no orbital term. It has no vibrations either. Nuclear spins, moments and abundances are from EasySpin's table, after Stone (IAEA INDC(NDS)-0658 and 0650).", "lab_check": "For transition-metal guests' own nuclei, the method missed its check against 28 measured couplings: HSE06's median error in a coupling's size was 39%, with 8 within 30%. DD-PBE0's was 39%, r²SCAN's 51% and PBEsol's 48%. Even the 16 d³ and d⁵ ions of V to Fe, which have little orbital moment, were all too small in size in HSE06, by 30 to 57%. The 5 d⁷ and d⁸ ions of Co, Ni and Cu, whose orbital term is left out, were all too large, by 15 to 216%. For nuclei other than transition-metal guests' own, the method passed its check against 73 measured couplings of 45 centres: HSE06's median error in a coupling's size was 7%, with 65 within 30%. DD-PBE0's was 7%, r²SCAN's 10% and PBEsol's 19%. HSE06's median error in 16 measured quadrupole couplings' sizes was 8%, and 58 of 71 centres had the point group of their source's model. Signs weren't checked, and many of the measured values were read from abstracts or from others' tables. Another 8 measured centres have no finished calculation.", "known_error": "In tests in HSE06 on a few centres, the largest coupling of the atom with the most spin changed by up to 7% in a cell twice as large (5 centres, in SiC, AlN, Si₃N₄ and HfO₂), by up to 3% with a higher cutoff and finer grids (9 centres), and by under 1% when relaxed further (10). In the first two of those tests, weaker couplings changed by up to 11% and 6%. All of those were at the Γ point. For five more centres in smaller cells of InGaZnO₄, In₂O₃ and ZnO, three of them at a mean-value point, the higher cutoff and finer grids changed none by over 4%. In narrower gaps the spin reaches further, and the errors are larger: for Se⁺ in Si, in PBEsol, 512 sites on a mesh changed the nearest Si's coupling by about 20%, and a weaker one by over a factor of two. Each PAW file was tested on a few small radicals or free ions, against all-electron X2C in PySCF in the same functional, with the coupling's operator by our own code. Each isotope below has VASP's error in a for the worst test with s-like spin, and for the worst with pure p or d spin, whose a comes from polarisation alone, where there was such a test. Those errors are percentages of the all-electron HSE06 value, and a positive one lies on the side away from zero. With p or d spin, much of r²SCAN's and PBEsol's difference from HSE06 in a is this error in the core's treatment, so b and the atoms' spins compare the functionals more fairly. The field gradients weren't tested in that way. Quadrupole couplings of B, Zn, Ga, Ge and In may be somewhat off. Searching 47 defects again, with three times the random moves, found a state that was over 0.1 eV lower at 5 of their 154 stable charges (3%), all in oxides.", "definitions": "Couplings are for H = S·A·I, with the state's whole spin S, and include the sign of the isotope's magnetic moment. The isotropic part a is the contact term. The axial part b is half of the dipolar principal value of largest size, so an axial tensor has a + 2b along its axis and a − b across it. At g = 2, 28.0 MHz splits a line by 1 mT. Vzz is the electric field gradient's principal value of largest size, and η is |Vxx − Vyy|/|Vzz|. In the methods other than HSE06, b and Vzz are from the principal values whose axes lie nearest to HSE06's. An atom's spin is the net spin, in electrons, of all the space that is nearer to it than to any other atom, so a vacancy's is shared among its neighbours. The parts by angular momentum are those within its PAW sphere, which misses much of a diffuse orbital and can take in some of a neighbour's. Places are in Å from the defect's middle. They and the axes are in the Cartesian frame of the primitive cell below. A small v is a vacancy.", "notes": ["In PBEsol most of the spin has spread or moved to other atoms than HSE06's, as when the level falls in a band, so the values there aren't of the same state.", "In HSE06 the spin has clearly less symmetry than the point group given, so the values there are means over unlike nuclei or directions.", "In PBEsol a level is partly filled, or a filled one lies above an empty one, so there the state isn't a gapped ground state at this spin.", "Spin lies in the d shell of Re. Except in high-spin d⁵ and octahedral d³, the missing orbital term can change its couplings by up to a factor of three, or even their sign.", "No a is given for Re. ", "Re's b may be too large, through its PAW file."], "structure_in_HSE06": {"in_words": "One Re lies on a 4-fold site of Si, with 4 Si at 2.41 Å.", "atoms_as_element_x_y_z_spin": ["Re 0.00 0.00 0.00 1.72", "Si -1.39 -1.39 1.39 -0.01", "Si 1.38 1.38 1.41 -0.01", "Si -1.41 1.38 -1.38 -0.01", "Si 1.38 -1.41 -1.38 -0.01"]}, "spin_on_all_atoms_by_element": {"HSE06": {"Re": 1.72, "Si": 0.28}, "DD-PBE0": {"Re": 1.48, "Si": 0.52}, "r²SCAN": {"Re": 1.53, "Si": 0.47}, "PBEsol": {"Re": 0.42, "Si": 1.57}, "PBEsol on the mesh": {"Re": 0.95, "Si": 1.05}}, "isotopes": {"¹⁸⁷Re": {"I": "5/2", "γ/2π_MHz/T": 9.817, "Q_barn": 2.07, "natural_abundance_percent": 62.6, "tests_on_radicals": {"with pure d spin": {"all_electron_a_in_HSE06_MHz": -1908, "VASP's_error_percent": {"HSE06": -3, "r²SCAN": 2, "PBEsol": 18}}}}, "²⁹Si": {"I": "1/2", "γ/2π_MHz/T": -8.465, "natural_abundance_percent": 4.6832, "tests_on_radicals": {"with s-like spin": {"all_electron_a_in_HSE06_MHz": -416, "VASP's_error_percent": {"HSE06": 1, "r²SCAN": -5, "PBEsol": 2}}, "with pure p spin": {"all_electron_a_in_HSE06_MHz": -145, "VASP's_error_percent": {"HSE06": 3, "r²SCAN": -15, "PBEsol": 8}}, "VASP's_error_in_b_in_HSE06_percent": -1}}}, "about_the_shells": "No symmetry was imposed on the runs. The approximate point group has those of the crystal's operations that keep the nearby atoms within 0.07 Å (0.2 Å in a flexible network, if its bonds match), and the main spins and their couplings within 15%, in HSE06 or on a mesh if one was run. Spins and tensors are averaged over it, since the supercell and its k-point often have less symmetry than the defect. Where they split like nuclei by more than that, the group found is too low. A shell is the nuclei of one element that lie about as far from the defect's middle and whose principal values match within about 5% of the largest, by symmetry or by chance. Its values are their mean, and its place, neighbours and axis are those of one of them. Only the defect's own atoms, those with the most spin and the most strongly coupled are given, and none that lies nearly as close to the defect's image in the next cell. The values are for one frozen structure, whose spin can be gathered on fewer atoms than ESR finds. A real centre that hops or tunnels between like distortions shows their average, and one on another of the host's sites may differ.", "approximate_point_group": "Td", "shells": [{"nucleus": "¹⁸⁷Re", "count": 1, "role": "the defect's own and the one with the most spin in HSE06", "place_Å": "0.00 0.00 0.00", "neighbours": "4 Si at 2.41 Å", "spin_on_each_atom": {"HSE06": 1.716, "DD-PBE0": 1.48, "r²SCAN": 1.533, "PBEsol": 0.425, "PBEsol on the mesh": 0.947}, "spin_in_its_sphere_in_HSE06": {"s": 0.027, "p": 0.003, "d": 1.511}, "axial_b_MHz": {"HSE06": 0.0, "DD-PBE0": 0.0, "r²SCAN": 0.0, "PBEsol": 0.0, "PBEsol on the mesh": 0.0}}, {"nucleus": "²⁹Si", "count": 4, "place_Å": "1.38 -1.41 -1.38", "from_the_nearest_atom_with_the_most_spin_Å": 2.41, "neighbours": "3 Si at 2.37 Å and 1 Re at 2.41 Å", "spin_on_each_atom": {"HSE06": -0.005, "DD-PBE0": 0.012, "r²SCAN": 0.002, "PBEsol": 0.01, "PBEsol on the mesh": 0.019}, "spin_in_its_sphere_in_HSE06": {"s": -0.007, "p": -0.029, "d": 0.011}, "isotropic_a_MHz": {"HSE06": 29.8, "DD-PBE0": 24.2, "r²SCAN": 25.8, "PBEsol": 6.78, "PBEsol on the mesh": 14.7}, "axial_b_MHz": {"HSE06": 1.6, "DD-PBE0": 1.0, "r²SCAN": 0.89, "PBEsol": 0.3, "PBEsol on the mesh": 0.66}, "principal_values_in_HSE06_MHz": [33.0, 28.2, 28.2], "axis_of_b_in_HSE06": "0.58 -0.58 -0.58"}, {"nucleus": "²⁹Si", "count": 12, "place_Å": "-2.75 -2.74 -0.01", "from_the_nearest_atom_with_the_most_spin_Å": 3.88, "neighbours": "4 Si at 2.35 to 2.37 Å", "spin_on_each_atom": {"HSE06": 0.021, "DD-PBE0": 0.026, "r²SCAN": 0.027, "PBEsol": 0.012, "PBEsol on the mesh": 0.022}, "spin_in_its_sphere_in_HSE06": {"s": 0.003, "p": 0.009}, "isotropic_a_MHz": {"HSE06": -12.9, "DD-PBE0": -12.9, "r²SCAN": -14.5, "PBEsol": -3.99, "PBEsol on the mesh": -9.83}, "axial_b_MHz": {"HSE06": -1.62, "DD-PBE0": -1.89, "r²SCAN": -1.95, "PBEsol": -0.4, "PBEsol on the mesh": -1.46}, "principal_values_in_HSE06_MHz": [-16.1, -11.3, -11.2], "axis_of_b_in_HSE06": "0.62 0.62 0.49"}, {"nucleus": "²⁹Si", "count": 12, "place_Å": "-4.11 -1.38 -1.35", "from_the_nearest_atom_with_the_most_spin_Å": 4.54, "neighbours": "4 Si at 2.35 to 2.36 Å", "spin_on_each_atom": {"HSE06": 0.001, "DD-PBE0": 0.003, "r²SCAN": 0.002, "PBEsol": 0.007, "PBEsol on the mesh": 0.004}, "isotropic_a_MHz": {"HSE06": 0.91, "DD-PBE0": 0.91, "r²SCAN": 1.12, "PBEsol": 0.41, "PBEsol on the mesh": 0.67}, "axial_b_MHz": {"HSE06": -0.19, "DD-PBE0": -0.25, "r²SCAN": -0.25, "PBEsol": -0.13, "PBEsol on the mesh": -0.24}, "principal_values_in_HSE06_MHz": [1.13, 1.06, 0.52], "axis_of_b_in_HSE06": "0.89 0.32 0.32"}], "agreement_between_methods": {"about": "Each is against HSE06. The overlap is 1 − Σ|s − s′|/Σ(|s| + |s′|) over all atoms, and is 1 where their spins are the same. The counts and the mean are over the shells above that have a principal value of 5 MHz or more in HSE06, and the mean is of the changes' sizes, in the principal value whose axis lies nearest to that of HSE06's largest.", "DD-PBE0": {"overlap_of_the_atoms'_spins": 0.89, "shells_with_the_same_sign_of_a": "2 of 2", "same_strongest_shell": true, "mean_change_in_the_largest_principal_value_percent": 12}, "r²SCAN": {"overlap_of_the_atoms'_spins": 0.91, "shells_with_the_same_sign_of_a": "2 of 2", "same_strongest_shell": true, "mean_change_in_the_largest_principal_value_percent": 15}, "PBEsol": {"overlap_of_the_atoms'_spins": 0.31, "shells_with_the_same_sign_of_a": "2 of 2", "same_strongest_shell": true, "mean_change_in_the_largest_principal_value_percent": 74}}, "host_crystal": {"space_group": "Fd-3m", "primitive_cell_Å": ["0.0000 2.7221 -2.7221", "-2.7221 -2.7221 0.0000", "0.0000 2.7221 2.7221"], "supercell_matrix": [[-3, -6, -3], [-3, 0, 3], [-3, 0, -3]], "nearest_image_Å": 16.3}, "run_times": ["a rough start in PBEsol or PBEsol+U, an HSE06 relaxation, and the couplings in HSE06 and then in the three other methods, and in PBEsol on a mesh, in VASP (216 atoms): 8,296 s on 32 vCPUs (AMD EPYC)."]}